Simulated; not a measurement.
{"film": "amorphous Hf₂Si₂O₅N₂", "guest": "Al", "method": "Plane-wave PAW DFT in our DFT code, at Γ, in fixed periodic cells with one added atom of the guest. Many starts were proposed by a learned potential, and r²SCAN found every structure here, with a cutoff of 330 eV, coarse grids and a held total spin. Energies are single points at those structures, with a free spin and the program's search for lower electronic states, in r²SCAN, r²SCAN+rVV10 and PBEsol at 570 eV, and in HSE06 and DD-PBE0 at 510 eV. (The cutoffs are smooth, and the program's warnings quote their upper ends, 10% higher.) Another method may prefer another site, spin or path than r²SCAN's. DD-PBE0 is PBE0 with 1/ε∞ of exact exchange, here 0.27. A full shell with a wide gap was tested for a magnetic state only in r²SCAN. There is no spin–orbit coupling, and no thermal or zero-point term. A cell's highest filled and lowest empty Kohn–Sham levels are given where they lie at the guest, shifted for its images, which can put them outside the gap.", "cells": "The film is modelled by 6 periodic cells, with no surface, which were chosen from 12 for a low energy, a wide gap and few dangling bonds. First the learned potential PET-MAD-S 1.6 quenched them from the melt at a median rate of about 70 K/ps, with springs to keep hot anions from pairing. r²SCAN, in an earlier build of our DFT code, then aged each by keeping whichever of over 100 local disturbances lowered it, and r²SCAN+rVV10 relaxed it to zero stress. This record uses 2 of them.", "check_against_measurements": "We found no measured energy of solution or charge level to check these against. Ten ions' bonds in silica, two silicate glasses and As₂Se₃ were a mean of 3.7% from those in X-ray absorption, and mostly too long, which missed our mark of 3%. The measured ions have compensating charges nearby, which these lack, and six are in a glass of another composition.", "known_errors": "Cells scatter by a median 0.14 eV, and in 10 trials another seed's first search moved the stablest energy by a mean of 0.15 eV (each about 6% of a typical one), and at worst by 0.65 eV. In cells four times as large, 9 energies at charge +1 moved by a mean of 0.02 eV (about 1%), 16 at +2 by 0.10 eV (2%), and 10 at higher charges by 0.25 eV (5%), and at worst by 0.53 eV. About a tenth of charged sites have a potential that is centred away from the guest, and can be further off. VASP's r²SCAN, at the same structures, differed from 21 energies of solution by a mean of 0.04 eV (1.5%). A search twice as hard found a site over 0.1 eV lower for 16 of 81 charges, and ended that much higher for 3. Real films have rarer and deeper sites, and other defects, than a few small cells do, and their density may differ.", "film_alone": {"atoms_in_a_cell": {"Hf": 20, "N": 20, "O": 50, "Si": 20}, "density_g_per_cm3": 6.31, "r²SCAN_permittivity_at_Γ_as_a_median_of_three_cells": {"static": 11.9, "optical": 3.76}, "gap_at_Γ_eV": {"r²SCAN": 3.48, "r²SCAN+rVV10": 3.44, "PBEsol": 3.03, "HSE06": 4.38, "DD-PBE0": 5.3}}, "definitions": "An energy of solution is that of moving one atom from its own crystal (fcc Al, relaxed in each semilocal method on a dense mesh), or from the vacuum, to the lowest site found in a cell. Any electrons go to or from the middle of that method's gap. A real contact sets another Fermi level, and each eV higher adds the charge × 1 eV, so a negative energy needn't mean that the metal dissolves. A charge is the whole cell's, and needn't be the guest's oxidation state. Its images are corrected by Kumagai and Oba's scheme. Charges from 0 to +3 were tried. A learned potential relaxed over 100 starts in a cell, in its voids and its bonds, and at each charge r²SCAN relaxed the lowest few and some others. The guest replaces no atom, so a slow reaction with the film could end lower. A charge has values only if r²SCAN leaves no loose electron, hole or spin in the film in at least half of the cells, though the film's own bonds may take up or give a pair of electrons. A level under 0 or over the gap lies in a band. Two of the film's atoms count as bonded up to 0.33 Å over their covalent radii's sum, unless both are Si, Ge, B or P and they share two or more N, O or C neighbours. A bond is listed as broken or made only if their distance also changes by over 0.5 Å, and a metal's contacts with metals, Si or Ge aren't listed.", "stablest_charge_at_mid-gap": {"r²SCAN": "+3", "r²SCAN+rVV10": "+3", "PBEsol": "+3", "HSE06": "+3", "DD-PBE0": "+3"}, "its_mean_energy_of_solution_eV": {"from_its_crystal": {"r²SCAN": -1.96, "r²SCAN+rVV10": -2.16, "PBEsol": -1.84}, "from_the_free_atom": {"r²SCAN": -5.55, "r²SCAN+rVV10": -5.9, "PBEsol": -5.64, "HSE06": -5.67, "DD-PBE0": -5.78}}, "references'_moments_μB": {"the_free_atom": 1.0}, "mean_charge_levels_over_the_valence_edge_eV": {"r²SCAN": {"+3/+1": 2.12}, "r²SCAN+rVV10": {"+3/+1": 2.11}, "PBEsol": {"+3/+1": 1.89}, "HSE06": {"+3/+1": 2.69}, "DD-PBE0": {"+3/+1": 3.18}}, "methods_agree_on": {"the_stablest_charge": true, "the_sign_from_its_crystal": true, "the_sign_from_the_free_atom": true}, "by_charge": {"+1": {"mean_from_its_crystal_eV": {"r²SCAN": -1.2, "r²SCAN+rVV10": -1.38, "PBEsol": -1.08}, "mean_from_the_free_atom_eV": {"r²SCAN": -4.79, "r²SCAN+rVV10": -5.12, "PBEsol": -4.89, "HSE06": -4.66, "DD-PBE0": -4.72}, "r²SCAN_lowest_sites": {"cell 1": {"from_its_crystal_eV": -1.26, "charge_correction_in_that_eV": 0.11, "film's_bonds_changed": {"broken": {"Hf–N": 3, "Hf–O": 2, "Si–N": 1, "Si–O": 2}, "made": {"Hf–O": 4, "Hf–N": 2, "Si–N": 1, "Si–O": 1, "Si–Si": 1}}, "neighbours_Å": "O 1.74, O 1.78, O 1.84, N 1.87", "guest's_Bader_charge_e": 2.55, "cell's_moment_μB": 0, "atoms_within_3.6_Å_of_the_guest_xyz": "O 0.99 0.81 -1.18; O 1.01 -0.40 1.40; O -0.72 1.45 0.87; N -0.49 -1.65 -0.75; Si 0.24 0.64 -2.59; Si 0.15 -1.69 -2.35; Hf 0.85 1.75 2.23; Si 0.77 -1.99 2.11; O -1.14 1.53 -2.43; N -3.09 0.68 -0.65; O 1.98 2.65 0.66; O -0.79 -1.65 2.84; O 2.28 -2.43 0.97; Hf -2.67 2.05 1.03"}, "cell 2": {"from_its_crystal_eV": -1.15, "charge_correction_in_that_eV": 0.18, "film's_bonds_changed": {"broken": {"Hf–O": 3, "Si–O": 1}, "made": {"Hf–O": 3, "Hf–N": 1, "Si–O": 1}}, "neighbours_Å": "O 1.71, O 1.72, O 1.73, O 1.79", "guest's_Bader_charge_e": 2.57, "cell's_moment_μB": 0, "atoms_within_3.6_Å_of_the_guest_xyz": "O -1.66 -0.43 -0.06; O 0.05 1.07 1.35; O 0.57 0.78 -1.44; O 1.30 -1.23 0.09; O -1.02 2.55 -0.47; Si 1.26 -2.21 1.44; Hf 2.38 -0.55 -1.73; Hf -2.47 1.69 0.60; N 0.56 -1.38 2.76; Hf -0.29 0.48 3.12; Hf 1.54 2.67 -0.88; Hf -1.10 1.86 -2.51; Hf -2.40 -2.21 -0.56; O -2.37 0.39 2.37; O 1.05 -1.30 -3.08; O -0.72 -3.15 -1.37; O -2.90 1.22 -1.66"}}}, "+3": {"mean_from_its_crystal_eV": {"r²SCAN": -1.96, "r²SCAN+rVV10": -2.16, "PBEsol": -1.84}, "mean_from_the_free_atom_eV": {"r²SCAN": -5.55, "r²SCAN+rVV10": -5.9, "PBEsol": -5.64, "HSE06": -5.67, "DD-PBE0": -5.78}, "r²SCAN_lowest_sites": {"cell 1": {"from_its_crystal_eV": -1.47, "charge_correction_in_that_eV": 0.99, "film's_bonds_changed": {"broken": {"Hf–O": 3, "Hf–N": 1}, "made": {"Hf–O": 4}}, "neighbours_Å": "O 1.80, O 1.82, N 1.87, N 1.95", "guest's_Bader_charge_e": 2.55, "cell's_moment_μB": 0, "atoms_within_3.6_Å_of_the_guest_xyz": "O 1.10 -1.23 0.73; O -1.44 -0.16 1.11; N 0.79 1.69 -0.09; N -0.93 -0.14 -1.71; Si -0.05 2.86 0.78; Si -1.25 -1.85 -1.98; O 1.63 0.78 2.39; O 0.13 -2.69 -1.48; O -1.05 2.22 1.93; Hf -3.10 -0.12 -0.40; Si -2.07 0.92 2.21; Hf 2.73 1.42 0.75; Si -0.64 1.22 -2.85; O -2.70 1.74 -0.95; O 2.31 -1.19 -2.15; Hf 1.32 -3.09 0.26; N -2.52 -2.18 -0.91; O 1.05 0.98 -3.18; O 3.10 1.12 -1.25"}, "cell 2": {"from_its_crystal_eV": -2.45, "charge_correction_in_that_eV": 1.15, "film's_bonds_changed": {"broken": {"Hf–O": 3, "Si–O": 1}, "made": {"Hf–O": 4, "Hf–N": 1, "Si–O": 1}}, "neighbours_Å": "O 1.72, O 1.72, O 1.73, O 1.79", "guest's_Bader_charge_e": 2.57, "cell's_moment_μB": 0, "atoms_within_3.6_Å_of_the_guest_xyz": "O -1.66 -0.43 -0.09; O 0.02 1.10 1.32; O 0.56 0.85 -1.40; O 1.25 -1.28 0.06; Si 1.23 -2.25 1.41; O -1.13 2.68 -0.40; Hf 2.37 -0.55 -1.76; Hf -2.56 1.62 0.56; N 0.53 -1.39 2.73; Hf -0.30 0.51 3.11; Hf 1.65 2.68 -0.88; Hf -2.36 -2.22 -0.62; Hf -1.07 1.91 -2.54; O -2.40 0.40 2.33; O 1.05 -1.25 -3.11; O -0.67 -3.15 -1.43; O -2.86 1.24 -1.70"}}}}, "charges_with_no_value": {"0": "In r²SCAN an electron lies in the film, away from the guest, in most or all of the cells.", "+2": "In r²SCAN an electron lies in the film, away from the guest, in most or all of the cells."}, "doubts": ["Some of these results are doubtful; see the notes after them."], "notes_on_the_results": {"doubts": ["At charge +1 in cell 2, in r²SCAN, r²SCAN+rVV10, PBEsol, HSE06 and DD-PBE0, an electron lies in the film, away from the guest."]}, "run_times": ["the guest's starting places, by geometry alone, 2 runs: 11 s each on 4 vCPUs (Intel Xeon).", "relaxations with a learned potential, and not DFT, 16 runs (111 atoms): 7 to 32 s each on one shared H100.", "relaxations at each charge, in r²SCAN at the searches' cutoff, in our DFT code, 2 runs (111 atoms): 49 to 62 s each on one H100.", "relaxations at each charge, in r²SCAN at the searches' cutoff, in our DFT code, 2 runs (111 atoms): 77 to 136 s each on 4 vCPUs (AMD EPYC 9755).", "single points in r²SCAN, then r²SCAN+rVV10, then PBEsol, with the search for lower states, in our DFT code, 6 runs (110 to 111 atoms): 100 to 459 s each on 8 vCPUs (AMD EPYC, AMD EPYC 9755).", "single points in HSE06, then DD-PBE0, with the search for lower states, in our DFT code, 2 runs (110 atoms): 17 to 23 s each on one H200.", "single points in HSE06, then DD-PBE0, with the search for lower states, in our DFT code, 4 runs (111 atoms): 19 to 94 s each on one H100.", "relaxations of the film with the guest taken out, in r²SCAN at the searches' cutoff, in our DFT code, 2 runs (110 atoms): 221 to 411 s each on 4 vCPUs (AMD EPYC 9755).", "single points in r²SCAN, with the search for lower states, in our DFT code, 2 runs (110 atoms): 232 to 240 s each on 8 vCPUs (AMD EPYC 9755).", "the free atom in r²SCAN, in our DFT code (1 atoms): 227 s on 8 vCPUs (AMD EPYC).", "the free atom in r²SCAN+rVV10, in our DFT code (1 atoms): 298 s on 8 vCPUs (AMD EPYC).", "the free atom in PBEsol, in our DFT code (1 atoms): 52 s on 8 vCPUs (AMD EPYC).", "the free atom in HSE06, in our DFT code (1 atoms): 107 s on 8 vCPUs (AMD EPYC).", "the free atom in DD-PBE0, in our DFT code (1 atoms): 137 s on 8 vCPUs (AMD EPYC).", "the guest's own crystal, relaxed in r²SCAN, in our DFT code (1 atoms): 9 s on 8 vCPUs (AMD EPYC).", "the guest's own crystal, relaxed in r²SCAN+rVV10, in our DFT code (1 atoms): 8 s on 8 vCPUs (AMD EPYC).", "the guest's own crystal, relaxed in PBEsol, in our DFT code (1 atoms): 6 s on 8 vCPUs (AMD EPYC)."]}